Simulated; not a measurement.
{"formula": "Na2Ta4O11", "space_group": "R-3c", "property": "the band gap in the modified Becke–Johnson potential, a semilocal stand-in for a hybrid", "method": {"name": "the mBJ potential, starting from the crystal as relaxed in r²SCAN", "program": "VASP 6.6.1", "run_in": "mBJ", "in_general": "Tran and Blaha's potential (2009) is made for gaps. It is self-consistent on the ground state's structure and magnetic order, without spin–orbit coupling. In our tests against measured gaps, it erred by 0.2 eV without bias for 29 common s–p semiconductors, where r²SCAN was 0.55 too low. mBJ averaged 0.7 too low for wide-gap insulators, 0.4 for empty d shells and 1.3 for copper(I). Open d shells can be far off. VASP gives the potential and its levels, and our own scripts find the band edges.", "caveats": ["The authors of mBJ fitted its two parameters to the measured band gaps of 23 solids, and this crystal may have been among them."]}, "structure": {"cell": {"a": 6.212, "c": 36.685}, "sites": [["Na", "12c", 0, 0, 0.1655], ["Ta", "6b", 0, 0, 0], ["Ta", "18e", 0.3633, 0, 0.25], ["O", "12c", 0, 0, 0.0939], ["O", "18e", 0.752, 0, 0.25], ["O", "36f", 0.0319, 0.2775, 0.5307]], "relaxed_in": "r²SCAN", "starting_structure": "a measured one from the Crystallography Open Database"}, "values": {"band_gap_in_mBJ_in_eV": 4.91, "excess_of_the_least_direct_gap_over_the_band_gap_in_mBJ_in_eV": 0.09}, "notes_on_the_results": {"notes": ["Band gap in mBJ, by VASP, on the structure that r²SCAN gave: 4.91 eV, indirect, from Γ to the zone-boundary point k = (0, 0.5, 1). The least direct gap is 5.00 eV, at the zone-boundary point k = (0, 0.5, 1). Here k is in the reciprocal axes of the conventional cell.", "The potential's strength c, which follows from the cell's mean of |∇ρ|/ρ, is 1.47. Becke and Johnson's own potential has c = 1.", "Band gap in r²SCAN itself, by our DFT code in the ground state: 4.01 eV, indirect, from Γ to the zone-boundary point k = (0, 0.5, 1)."]}, "run_times": {"this_calculation": ["VASP, mBJ ground state and band-edge search (34 atoms, 32 k-points): 11 min on 16 vCPUs (AMD EPYC)."]}}